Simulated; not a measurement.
{"defect": "a vacancy of S", "passivant": "NH", "place": "1.5 Å into the monolayer MoS₂ from interface 1, monolayer MoS₂ under amorphous HfO₂", "stack": "amorphous HfO₂ on monolayer MoS₂", "series": ["the passivants of one S vacancy (at S7, a vacancy of S) in a stack of amorphous HfO₂ on monolayer MoS₂, by the passivant", "NH, at the vacancy that S7 leaves in a stack of amorphous HfO₂ on monolayer MoS₂, and in stacks of the same bonding, by the sheet's metal"], "model": "The clean cell has 198 atoms and is 12.7 × 11.0 Å in the plane. It repeats 6 Å of monolayer MoS₂ and 13 Å of amorphous HfO₂, with no vacuum. The periodic stack alternates unstrained monolayer MoS₂ with amorphous HfO₂, whose outermost O atoms are 11 Å apart, across van der Waals gaps. One S atom has a weak bond of 2.9 Å to an exposed Hf. The oxide's faces have 2.9 hydroxyl groups per nm². The oxide was melted and quenched alone, between flat walls, on the learned potential NEP89, and then annealed on the learned potential PET-MAD, while a restraint kept the film from polarising along the normal. This one was chosen from 8 that r²SCAN+rVV10 relaxed, by their energies, gaps, built-in fields and odd coordinations. r²SCAN+rVV10 aged it by keeping whichever of 252 local disturbances lowered it without ordering the glass further, and relaxed its atoms and its period. It is one model of many possible local structures.", "method": "Plane-wave PAW DFT in our DFT code, with waves that fade out about a cutoff of 510 eV and end at 561, the one k-point (¼, ¼, ¼) and 0.01 eV of Gaussian smearing. The meta-GGA r²SCAN and the screened hybrid HSE06 each relaxed all the atoms, at a fixed lattice. In this stack r²SCAN has rVV10 and HSE06 has D3(BJ), and the others have no dispersion. In the model that corrects for periodic images, the sheet has its bulk crystal's permittivities over one layer's spacing, and a further 0.6 Å of vacuum, with smoothed edges, parts it from the insulator on each side. That width was fitted to the far atoms' potentials in 58 charged states of such stacks with glasses, and in five with h-BN. The learned potential PET-MAD, which knows no charge, relaxed 48 starts of the bare defect and 86 with the passivant, and proposed their forms. Rough neutral single points, and then the relaxed states' orbitals, suggested which charges could be stable with the Fermi level between about -0.2 and 2.4 eV on HSE06's scale below. No charge past ±4 was tried, nor past ±2 in a cell that differs from the clean one only by an O atom or an added H. r²SCAN relaxed the likeliest forms, and any that were built by rule, with the charge +4, +3, +2, +1, 0, −1, −2, −3 or −4 when bare and +2, +1, 0 or −2 with the passivant. In each charge that the bare defect or the passivated one held, it also relaxed any new form among the lowest two that another learned potential found from those forms and 32 or more distortions. For the bare and the passivated defect that search had two rounds, whose starts and forms are counted together, repeats included. The second had more and other distortions, and handed up to twice as many forms to r²SCAN. Where the sheet had slid so far as to carry the defect to another site, a further start had it put back. HSE06 relaxed the lowest of them, and further starts. Each charge's lowest state was then solved again with a free spin and a search for lower electronic states. A charge counts only if it stays at the defect, and its periodic images are removed by this study's own solution of Komsa and Pasquarello's model for layered dielectrics. The single points are only of the charges that HSE06 holds. So small a cell can't show a shallow level. A layer's band edges are calculated apart, in the same functional on a k-mesh, and lined up by the potential at its inner atoms. They are the bulk material's, and lack a thin layer's confinement, though a monolayer's are those of the lone sheet. A crystal's have r²SCAN's shift from spin–orbit coupling, which nothing else has, and a glass's lie in the tails of its bands. No energy has vibrations or temperature.", "known_errors": "Against 10 measured activation energies of H₂'s reaction with dangling bonds and of the H's loss, with zero-point terms, HSE06 was 0.35 eV off on average (16% of their size). That missed our marks, but beat predicting no change between like cases. The others' mean misses were: HISS 0.36 eV (17%), r²SCAN 0.39 eV (18%). At the Si and Ge of a channel, its barriers counted from H₂ in the gas were on average 0.33 eV too low (21%), and its energies to free an H atom 0.48 eV too high (18%). Some of the measured barriers count from H₂ dissolved in the oxide, which could move that first error by 0.1 eV (6%) either way. Those are all in Si, SiGe, SiC or SiO₂, and no other material's, passivant's or step's energy was checked. r²SCAN's anharmonic X–H stretches were on average 2.6% from 12 measured ones, some of them on free surfaces. That failed our check, as it did no better between like cases than predicting no change. Against 10 measured levels of dangling bonds at Si and SiC under SiO₂, HSE06 was 0.58 eV off on average (28% of the gap). That failed our check, as it did no better between like cases than predicting no change. On Si its +1/0 levels were on average 0.31 eV too low (28%), and its 0/−1 levels 0.13 eV too high (12%). On SiC those of a C adatom over a second-layer C, which may not be the measured centre, were 2.01 eV too high (62%). Against 46 measured levels of main-group defects in bulk crystals, placed in the middle of such stacks' channels, HSE06 gave a value for 43, and was 0.13 eV off on average (7% of the gap). That missed our marks, but beat predicting no change between like cases. Against 24 measured levels of transition metals placed likewise, HSE06 was 0.18 eV off on average (13% of the gap). That passed our check. Against 9 measured levels in insulators, which are less surely assigned, HSE06 gave a value for 7, and was 0.54 eV off on average (8% of the insulator's calculated gap), mostly too low. That missed our marks, but beat predicting no change between like cases. Against 36 measured valence offsets at insulators, HSE06 was 0.73 eV off on average (36% of their size), mostly too low. That missed our marks, but beat predicting no change between like cases. HSE06's isotropic hyperfine couplings were a median of 22% from 9 measured ones. That missed our marks, but beat predicting no change between like cases. A 4×4 k-mesh moved r²SCAN's formation energies of seven defects by up to 0.03 eV (about 1%) in a stack on Si that is 12 Å wide, and a Si vacancy's by 0.18 eV (about 5%) in one of 11 Å. The search for forms had one round unless the method says two, and it can miss a lower one, above all in a glass. After one round, a harder search put some charge over 0.1 eV lower in r²SCAN in 18 of 70 random defects, by 0.55 eV on average (19% of those formation energies) and up to 1.3. After two, a third round did so in 8 of 50 others, by 0.47 eV on average (23% of those formation energies) and up to 1.0. A state with fewer than two unpaired electrons had our DFT code's light search for lower electronic states, and its standard one lowered none of 180 such states. In 139 defects, VASP's r²SCAN levels on the same structures differed by 0.02 eV on average (0.8% of the first layer's HSE06 gap). In 73 cases drawn at random, a wider search from another seed found a passivated form over 0.1 eV lower in r²SCAN for 21, by up to 3.44 eV (74% of its binding energy). In 69 cases, VASP's r²SCAN binding energy on the same structures differed by 0.03 eV on average (0.5%).", "notes": ["In HSE06's charge +2 the group has come apart, as H200 has left it.", "In HSE06's charge +1 the group has come apart, as H200 has left it.", "Bare: In r²SCAN charge −1 lies 0.12 eV lower, by its relaxation alone, once the defect has moved to a site nearby, which isn't counted here.", "Bare: HSE06's charge −1 has opposed spins, and is a broken-symmetry state.", "With the passivant: In r²SCAN charge 0 lies 0.17 eV lower, by its relaxation alone, once the defect has moved to a site nearby, which isn't counted here.", "With the passivant: In HSE06's charge +2 the whole sheet has slid along the film, as only so small a cell allows. That is in its energy."], "conventions": "Edges, levels and orbitals count from each functional's own valence edge of monolayer MoS₂, where that layer comes nearest to the bare defect. A built-in field makes that edge vary with depth, which moves any energy that changes the charge. A binding energy is what it takes to remove the passivant, and a reaction energy is negative where passivation gives energy off. An energy at an edge or at mid-gap has the Fermi level there in monolayer MoS₂, and each defect in its lowest held charge. Atoms keep their numbers in the clean stack, added ones follow those, and z runs across the layers. Each near atom is at its periodic image nearest the defect, so a bond may cross the cell's edge. An IAO charge is an atom's charge in our DFT code's intrinsic atomic orbitals.", "band_edges_eV": {"HSE06": {"monolayer MoS₂": {"valence": 0.0, "conduction": 2.12}, "amorphous HfO₂": {"valence": -0.82, "conduction": 4.74}}, "HISS": {"monolayer MoS₂": {"valence": 0.0, "conduction": 2.14}, "amorphous HfO₂": {"valence": -1.25, "conduction": 5.1}}, "TASK": {"monolayer MoS₂": {"valence": 0.0, "conduction": 1.76}, "amorphous HfO₂": {"valence": -0.36, "conduction": 4.96}}, "r²SCAN": {"monolayer MoS₂": {"valence": 0.0, "conduction": 1.73}, "amorphous HfO₂": {"valence": -0.41, "conduction": 4.0}}}, "binding_energy_eV": {"against a free NH radical": {"with both in charge +1": {"HSE06": 7.01, "HISS": 6.67}, "with both in charge 0": {"HSE06": 6.65, "HISS": 6.27, "r²SCAN": 6.49}, "at the valence edge": {"HSE06": 7.27, "HISS": 6.79, "r²SCAN": 6.95}, "at mid-gap": {"HSE06": 6.65, "HISS": 6.27, "r²SCAN": 6.49}, "at the conduction edge": {"HSE06": 5.83, "HISS": 5.08, "r²SCAN": 6.06}}}, "reaction_energy_at_mid-gap_eV": {"exchanging atoms with N₂ molecules and H₂ molecules": {"HSE06": -3.18, "HISS": -2.97, "r²SCAN": -3.03}, "from NH₃, giving off H₂": {"HSE06": -2.06, "HISS": -1.74, "r²SCAN": -2.04}}, "effect on the gap of monolayer MoS₂": {"bare, it has a deep level in the gap; with the passivant, it has a deep level in the gap": ["HSE06", "HISS", "TASK", "r²SCAN"]}, "lowest_held_charges_as_the_Fermi_level_rises_through_that_gap": {"bare": {"HSE06": ["+1", "0", "−1", "−2"], "HISS": ["+1", "0", "−1", "−2"], "TASK": ["+1", "0", "−1"], "r²SCAN": ["0", "−1"]}, "passivated": {"HSE06": ["+2", "+1", "0"], "HISS": ["+2", "+1", "0"], "TASK": ["+2", "+1", "0"], "r²SCAN": ["+2", "+1", "0"]}}, "charge_transition_levels_eV": {"bare": {"+1/0": {"HSE06": 0.19, "HISS": 0.22, "TASK": 0.19}, "0/−1": {"HSE06": 1.43, "HISS": 1.18, "TASK": 1.46, "r²SCAN": 1.3}, "−1/−2": {"HSE06": 1.99, "HISS": 1.91, "TASK": 2.01, "r²SCAN": 1.82}}, "passivated": {"+2/+1": {"HSE06": 0.25, "HISS": 0.12, "TASK": 0.27, "r²SCAN": 0.15}, "+1/0": {"HSE06": 0.56, "HISS": 0.62, "TASK": 0.37, "r²SCAN": 0.31}}}, "agreement_of_the_functionals": {"spread_of_the_binding_energy_at_mid-gap": "0.38 eV, or 6% of HSE06's binding energy", "all_give_the_reaction_with_the_elements_one_sign": true}, "bare_at_mid-gap_in_HSE06": [{"charge": "0", "net_spin_moment_mu_B": 0, "atoms": [{"atom": "Mo20", "bonds_angstrom": {"S8": 2.354, "S11": 2.37, "S22": 2.374, "S21": 2.376, "S10": 2.379}, "iao_charge": 0.38, "iao_charge_in_the_clean_stack": 0.41}, {"atom": "Mo6", "bonds_angstrom": {"S8": 2.355, "S3": 2.372, "S2": 2.374, "S28": 2.376, "S27": 2.381}, "iao_charge": 0.38, "iao_charge_in_the_clean_stack": 0.41}, {"atom": "Mo17", "bonds_angstrom": {"S8": 2.357, "S40": 2.366, "S18": 2.378, "S19": 2.38, "S39": 2.389}, "iao_charge": 0.37, "iao_charge_in_the_clean_stack": 0.41}], "distances_across_the_defect_angstrom": {"Mo20–Mo17": 3.08, "Mo6–Mo17": 3.08, "Mo20–Mo6": 3.09}, "largest_move_of_a_host_atom_angstrom": {"within 5 Å": 0.12, "beyond": 0.08}, "localised_orbitals": [{"eV": -0.14, "spin": "both", "filling": 1.0, "share_on_the_near_atoms": 0.52, "largest_shares": {"Mo17": 0.11, "Mo6": 0.11, "Mo20": 0.1, "S8": 0.05}}, {"eV": 1.78, "spin": "both", "filling": 0.0, "share_on_the_near_atoms": 0.73, "largest_shares": {"Mo17": 0.24, "Mo20": 0.17, "Mo6": 0.17}}, {"eV": 1.82, "spin": "both", "filling": 0.0, "share_on_the_near_atoms": 0.75, "largest_shares": {"Mo6": 0.22, "Mo20": 0.21, "Mo17": 0.14}}], "included_correction_for_periodic_images_eV": 0.0}], "passivated_in_HSE06": [{"charge": "+2", "net_spin_moment_mu_B": 0, "atoms": [{"atom": "N199", "bonds_angstrom": {"Mo20": 1.964, "Mo17": 1.968, "Mo6": 1.973}, "bond_angles_degrees": [99.9, 99.9, 100.3], "iao_charge": -0.58}, {"atom": "H200", "bonds_angstrom": {"O160": 0.963}, "iao_charge": 0.36}, {"atom": "Hf49", "bonds_angstrom": {"O131": 1.993, "O96": 2.109, "O115": 2.114, "O152": 2.133, "O109": 2.177, "O134": 2.24}, "iao_charge": 1.62, "iao_charge_in_the_clean_stack": 1.61}, {"atom": "O189", "bonds_angstrom": {"H196": 0.958, "Hf81": 2.167, "Hf82": 2.225}, "bond_angles_degrees": [88.3, 106.7, 120.4], "iao_charge": -0.79, "iao_charge_in_the_clean_stack": -0.79}], "new_bonds_angstrom": {"Mo6–N199": 1.97, "Mo17–N199": 1.97, "Mo20–N199": 1.96, "O160–H200": 0.96}, "broken_bonds_angstrom": {"Hf49–O189": 2.92}, "largest_move_of_a_host_atom_angstrom": {"within 5 Å": 0.56, "beyond": 0.57}, "localised_orbitals": [{"eV": 0.31, "spin": "both", "filling": 0.0, "share_on_the_near_atoms": 0.47, "largest_shares": {"N199": 0.14, "Mo20": 0.06, "Mo6": 0.05, "Mo17": 0.05}}], "included_correction_for_periodic_images_eV": 0.15}, {"charge": "+1", "net_spin_moment_mu_B": 1, "atoms": [{"atom": "N199", "bonds_angstrom": {"Mo17": 1.993, "Mo20": 1.993, "Mo6": 1.995}, "bond_angles_degrees": [98.3, 98.3, 98.6], "iao_charge": -0.62}, {"atom": "H200", "bonds_angstrom": {"O160": 0.965}, "iao_charge": 0.36}], "new_bonds_angstrom": {"Mo6–N199": 2.0, "Mo17–N199": 1.99, "Mo20–N199": 1.99, "O160–H200": 0.96}, "largest_move_of_a_host_atom_angstrom": {"within 5 Å": 0.41, "beyond": 0.34}, "hirshfeld_spins": {"N199": 0.32, "Mo35": 0.07, "Mo26": 0.06, "Mo23": 0.06}, "hyperfine_couplings_MHz": [{"atom": "N199", "isotope": "N-14", "isotropic": 34.9, "principal_values": [16.5, 16.6, 71.7]}, {"atom": "Mo26", "isotope": "Mo-95", "isotropic": 7.6, "principal_values": [4.8, 6.0, 12.1]}, {"atom": "Mo35", "isotope": "Mo-95", "isotropic": 6.5, "principal_values": [3.2, 5.2, 11.2]}, {"atom": "Mo29", "isotope": "Mo-95", "isotropic": 7.1, "principal_values": [4.1, 6.0, 11.2]}], "localised_orbitals": [{"eV": 0.91, "spin": "down", "filling": 0.0, "share_on_the_near_atoms": 0.52, "largest_shares": {"N199": 0.21, "Mo20": 0.05, "Mo6": 0.05, "Mo17": 0.04}}], "included_correction_for_periodic_images_eV": 0.05}, {"charge": "0", "net_spin_moment_mu_B": 0, "atoms": [{"atom": "N199", "bonds_angstrom": {"H200": 1.017, "Mo20": 2.082, "Mo6": 2.083, "Mo17": 2.085}, "bond_angles_degrees": [95.0, 95.3, 95.5, 119.9, 120.6, 123.9], "iao_charge": -0.75}, {"atom": "H200", "bonds_angstrom": {"N199": 1.017}, "iao_charge": 0.33}], "new_bonds_angstrom": {"Mo6–N199": 2.08, "Mo17–N199": 2.08, "Mo20–N199": 2.08, "N199–H200": 1.02}, "largest_move_of_a_host_atom_angstrom": {"within 5 Å": 0.33, "beyond": 0.3}, "included_correction_for_periodic_images_eV": 0.0, "near_atoms_angstrom": {"H200": [-0.02, 0.02, 0.51], "N199": [0.02, -0.02, -0.51], "Mo20": [0.03, 1.75, -1.61], "Mo6": [-1.51, -0.92, -1.6], "Mo17": [1.57, -0.91, -1.58], "S10": [-1.51, 2.68, -0.03], "S2": [-3.09, -0.05, -0.03], "O160": [-1.7, 0.47, 2.55], "S21": [1.59, 2.69, -0.04], "S27": [-1.53, -2.74, -0.04], "S18": [3.14, -0.02, -0.01], "S39": [1.59, -2.74, -0.03], "S8": [0.03, -0.03, -3.2], "O124": [0.97, -0.45, 3.6], "Mo9": [-3.13, 1.79, -1.55], "Hf69": [-1.12, -1.03, 3.68], "Mo32": [3.2, 1.8, -1.56], "Mo38": [0.03, -3.68, -1.57], "O183": [1.13, 2.35, 3.16]}}], "hydrogen's_vibrations_in_r²SCAN": {"charge": "0", "stretches_with_only_that_bond's_atoms_moving_per_cm": [{"bond": "N199–H200", "length_angstrom": 1.021, "with_H": {"harmonic": 3420, "anharmonic_fundamental": 3261}, "with_D": {"harmonic": 2499, "anharmonic_fundamental": 2414}}]}, "higher_forms_with_the_passivant": {"charge +2": {"HSE06": [{"eV_higher": 0.13, "net_spin_moment_mu_B": 0, "new_bonds_angstrom": {"Mo6–N199": 1.97, "Mo17–N199": 1.98, "Mo20–N199": 1.97, "O124–H200": 0.96}, "broken_bonds_angstrom": {"Hf69–O124": 3.26}}], "r²SCAN": [{"eV_higher": 0.13, "net_spin_moment_mu_B": 0, "new_bonds_angstrom": {"Mo6–N199": 1.98, "Mo17–N199": 1.99, "Mo20–N199": 1.98, "O124–H200": 0.97}, "broken_bonds_angstrom": {"Hf69–O124": 3.21}}]}, "charge +1": {"HSE06": [{"eV_higher": 0.17, "net_spin_moment_mu_B": 1, "new_bonds_angstrom": {"Mo6–N199": 1.99, "Mo17–N199": 2.0, "Mo20–N199": 2.0, "O124–H200": 0.96}, "broken_bonds_angstrom": {"Hf69–O124": 3.24}}], "r²SCAN": [{"eV_higher": 0.18, "net_spin_moment_mu_B": 1, "new_bonds_angstrom": {"Mo6–N199": 2.0, "Mo17–N199": 2.01, "Mo20–N199": 2.0, "O124–H200": 0.97}, "broken_bonds_angstrom": {"Hf69–O124": 3.19}}]}, "charge 0": {"HSE06": [{"eV_higher": 0.18, "net_spin_moment_mu_B": 0, "new_bonds_angstrom": {"Mo6–N199": 2.02, "Mo17–N199": 2.01, "Mo20–N199": 2.02, "O160–H200": 0.96}}], "r²SCAN": [{"eV_higher": 0.45, "net_spin_moment_mu_B": 0, "new_bonds_angstrom": {"Mo6–N199": 2.02, "Mo17–N199": 2.02, "Mo20–N199": 2.02, "O124–H200": 0.97}, "broken_bonds_angstrom": {"Hf69–O124": 3.19}}]}}, "run_times": ["r²SCAN relaxation in our DFT code, 25 runs (197 to 198 atoms): 98 to 1,649 s each on 16 vCPUs (AMD EPYC, AMD EPYC 9755, Intel Xeon).", "search of the defect's forms with the learned potential PET-MAD, 4 runs (197 to 199 atoms): 114 to 499 s each on 16 vCPUs (AMD EPYC).", "r²SCAN single point with a search for lower states in our DFT code, 5 runs (197 to 198 atoms): 331 to 1,085 s each on 16 vCPUs (AMD EPYC).", "r²SCAN rough single points on the proposed forms in our DFT code, 5 runs (197 to 199 atoms): 79 to 205 s each on 16 vCPUs (AMD EPYC, AMD EPYC 9755).", "relaxations with a learned potential, and not DFT, 14 runs (197 to 199 atoms): 3 to 12 s each on one shared H100.", "HSE06 relaxation in our DFT code (198 atoms): 648 s on 16 vCPUs (AMD EPYC).", "HSE06 single point with a search for lower states in our DFT code, 5 runs (197 to 198 atoms): 58 to 150 s each on one H200.", "HSE06 relaxation in our DFT code, 6 runs (197 atoms): 24 to 48 s each on one H200.", "HSE06 relaxation in our DFT code, 8 runs (197 to 199 atoms): 31 to 62 s each on one H100.", "HISS single point with a search for lower states in our DFT code, 4 runs (197 atoms): 116 to 217 s each on one H200.", "HISS single point with a search for lower states in our DFT code, 4 runs (198 to 199 atoms): 92 to 149 s each on one H100.", "TASK single point with a search for lower states in our DFT code, 5 runs (197 to 198 atoms): 391 to 1,031 s each on 16 vCPUs (AMD EPYC).", "r²SCAN relaxation in our DFT code, 28 runs (198 to 199 atoms): 14 to 36 s each on one H100.", "r²SCAN single point with a search for lower states in our DFT code, 3 runs (199 atoms): 18 to 31 s each on one H100.", "HSE06 single point with a search for lower states in our DFT code, 3 runs (199 atoms): 64 to 68 s each on one H100.", "TASK single point with a search for lower states in our DFT code, 3 runs (199 atoms): 19 to 36 s each on one H100.", "r²SCAN displacements of hydrogen in our DFT code (199 atoms): 285 s on 16 vCPUs (AMD EPYC)."]}